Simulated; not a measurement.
{"formula": "C14H8Cl2N2O4", "space_group": "P-1", "property": "refractive index and optical absorption", "method": {"name": "r²SCAN+rVV10 by independent particles, moved to HSE06's gap, without excitons, local fields, phonons or spin–orbit coupling", "program": "dft", "known_error": "In our tests on three crystals of molecules or rare-gas atoms the refractive index was 6 to 9% too high, partly because their relaxed cells are denser than the measured ones."}, "notes": ["Local fields, which are strong in a molecule or a molecular ion, would lower the index most along its bonds, and can halve the birefringence, though they hardly changed a carbonate's.", "The onsets rest on HSE06's gap, which is too narrow in such crystals, and leave out excitons, which lower a real edge and so take back much of that error, or reverse it. In our two tests, that gap lay 0.3 and 0.4 eV above the measured edge of absorption.", "Coordinates of k are in the reciprocal axes of the conventional cell."], "caution": "Some of these results are doubtful; see the notes after them.", "structure": {"cell": {"a": 3.697, "b": 7.829, "c": 22.041, "alpha": 93.66, "beta": 96.64, "gamma": 91.14}, "sites": [["C", "2i", 0.0216, 0.047, 0.4385], ["C", "2i", 0.033, 0.945, 0.9374], ["C", "2i", 0.1165, 0.5988, 0.7712], ["C", "2i", 0.1359, 0.1685, 0.0245], ["C", "2i", 0.1448, 0.8395, 0.5194], ["C", "2i", 0.1731, 0.882, 0.461], ["C", "2i", 0.1693, 0.1197, 0.9649], ["C", "2i", 0.1844, 0.4607, 0.8058], ["C", "2i", 0.1801, 0.5924, 0.7091], ["C", "2i", 0.3208, 0.3107, 0.779], ["C", "2i", 0.3183, 0.4486, 0.6823], ["C", "2i", 0.4205, 0.9705, 0.2765], ["C", "2i", 0.3929, 0.3054, 0.7167], ["C", "2i", 0.4992, 0.9669, 0.2154], ["H", "2i", 0.0111, 0.713, 0.7925], ["H", "2i", 0.1329, 0.4646, 0.8533], ["H", "2i", 0.1188, 0.7007, 0.6817], ["H", "2i", 0.3157, 0.0839, 0.2983], ["H", "2i", 0.317, 0.1738, 0.8846], ["H", "2i", 0.3469, 0.8315, 0.3805], ["H", "2i", 0.37, 0.4419, 0.635], ["H", "2i", 0.4583, 0.0778, 0.1887], ["O", "2i", 0.045, 0.0753, 0.385], ["O", "2i", 0.0732, 0.909, 0.8837], ["O", "2i", 0.3314, 0.784, 0.4225], ["O", "2i", 0.3216, 0.2196, 0.9295], ["N", "2i", 0.3804, 0.1712, 0.812], ["N", "2i", 0.4686, 0.8369, 0.3095], ["Cl", "2i", 0.2885, 0.3664, 0.0556], ["Cl", "2i", 0.3102, 0.6517, 0.5452]], "relaxed_in": "r²SCAN+rVV10", "starting_structure": "a measured one from the Crystallography Open Database"}, "values": {"refractive_index_at_long_wavelengths": 1.96, "electronic_permittivity": 3.83, "refractive_index_at_589_nm": 2.14, "refractive_index_at_589_nm_by_polarisation": {"at 35° from a": 1.79, "at 22° from b": 2.15, "at 21° from c": 2.44}, "birefringence_at_long_wavelengths": 0.541, "birefringence_at_589_nm": 0.645, "abbe_number": null, "onset_of_direct_absorption_at_1_per_μm_eV": 2.31, "onset_above_band_gap_eV": 0.11, "onset_of_direct_absorption_at_10_per_μm_eV": 2.46, "direct_absorption_at_589_nm_per_μm": 0, "efficiency_of_an_ideal_solar_cell_0.5_μm_thick_by_direct_absorption_percent": 11.8}, "ground_state": {"method": "r²SCAN+rVV10", "program": "dft", "energy_above_hull_meV_per_atom": 333, "magnetic_order": "none"}, "notes_on_the_results": {"notes": ["Every transition is moved up by 0.81 eV, which makes the least direct gap 2.24 eV, as in HSE06. The band gap in HSE06 is 2.20 eV, and without phonons nothing is absorbed between the two.", "The transition across r²SCAN+rVV10's least direct gap, at a point near k = (0.25, −0.49, 0.25), is forbidden or nearly so: its Kane energy 2|p|²/m is under 0.01 eV. The first transition at that point whose mean Kane energy is 1 eV or more lies 1.32 eV higher.", "Some polarisation reaches 1 per μm at 2.30 eV, but from 2.72 to 2.93 eV none does, and only at 3.61 eV do they all. The first polarisation lies at 14° from a and the last at 42° from a, 39° apart. In between, the strongest absorption falls back to 0.00 per μm, at 2.85 eV.", "Up to 9 eV, the mean ε₂, smoothed by 0.1 eV, has 6 peaks, of which the lowest in energy and the most prominent are 1.2 at 2.5 eV, 3.1 at 3.3 eV, 2.8 at 4.4 eV and 4.7 at 5.6 eV.", "The mean index doesn't rise from 656 nm to 486, where it is 2.08 and 1.92, so it has no Abbe number.", "Sunlight (AM1.5G) offers 10.6 mA/cm² above the band gap of 2.20 eV, of which a film 500 nm thick on a mirror, with no reflection at its front, absorbs 6.8. With only the radiative loss of a perfect absorber with that gap, a film's efficiency would be 11.8%.", "A weaker band lies below the main absorption, and the onset at 1 per μm may be either's.", "The remaining notes are on the crystal's structure and ground state.", "In our tests on crystals of molecules, so narrow a gap in r²SCAN+rVV10 was typically 25 to 40% narrower than HSE06's, which may itself be too narrow."]}, "run_times": {"this_property": ["HSE06 single point with band energies (60 atoms, 21 k-points, bands at 10 k-points): 1.7 min on 32 vCPUs (Intel Xeon).", "r²SCAN+rVV10 single point with independent-particle optics (60 atoms, 30 k-points, 262 bands, k·p interpolation between the k-points): 75 s on 16 vCPUs (Intel Xeon).", "r²SCAN+rVV10 single point with independent-particle optics (60 atoms, 30 k-points, 1 k-point for the optics, 73 empty bands): 19 s on 16 vCPUs (AMD EPYC).", "Together these used 79 vCPU-minutes."]}}